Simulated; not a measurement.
{"formula": "BeI2", "space_group": "I4_1/acd", "property": "a structure, formation energy and energy above competing phases from up to four learned potentials", "method": {"name": "a look by learned potentials, starting from the crystal as relaxed in r²SCAN+rVV10", "program": "UPET 0.3.1; MACE 0.3.16; ASE 3.30", "run_in": "the learned potential PET-MAD", "as_run": ["Learned potentials relaxed the crystal again, with its symmetry kept, so the structure and all values here come from their relaxations and not from DFT's. They give no moments and no gap. This is PET-MAD's structure."], "in_general": "Up to four learned potentials, and not DFT, relax the crystal, its elements and its likeliest competing phases: PET-MAD 1.6 and PET-OMATPES, which learned r²SCAN, and PET-OMat and MACE-MPA-0, which learned PBE. The first that suits it gives the values. None has dispersion or tells magnetic orders apart. For nine in ten dense, nonmagnetic crystals, volume was within 1% of r²SCAN's, and energy above competing phases within 25 meV per atom. ASE relaxes each structure, and our own scripts compare their energies. A gas is taken as a solid, with a fixed correction to r²SCAN's gas in the potentials that learned that functional."}, "notes": ["potential | learned from | space group | volume (Å³ per atom) | formation energy (eV per atom) | height above the lowest mixture (meV per atom) | height above the formula's lowest other listed structure (meV per atom)", "Fixed settings of the potentials' relaxations of a crystal and its competing phases, unless a run says otherwise: BFGS moves the atoms and the cell together, in steps of up to 0.15 Å, until the forces are under 0.003 eV/Å or ten energies in a row lie within 0.04 meV per atom. It stops after 300 steps, or fewer in a cell of over 20 atoms, and has then settled only if its energy moved by under 2 meV per atom in the last fifth of those steps."], "structure": {"origin_choice": 2, "cell": {"a": 12.158, "c": 21.407}, "sites": [["Be", "32g", 0.0964, 0.1258, 0.3119], ["I", "16d", 0, 0.25, 0.0071], ["I", "16e", 0.2075, 0, 0.25], ["I", "32g", 0.0263, 0.0191, 0.8758]], "relaxed_in": "r²SCAN+rVV10", "starting_structure": "a measured one from the Crystallography Open Database"}, "values": {"volume_in_a_learned_potential_at_its_own_relaxed_structure_in_Å³_per_atom": 34.46, "formation_energy_in_a_learned_potential_at_its_own_relaxed_structures_in_eV_per_atom": -0.67, "energy_above_competing_phases_in_a_learned_potential_at_its_own_relaxed_structures_in_meV_per_atom": -670}, "notes_on_the_results": {"notes": ["Learned potentials relaxed the crystal again, with its symmetry kept, so the structure and all values here come from their relaxations and not from DFT's. They give no moments and no gap. This is PET-MAD's structure.", "Relaxed BeI₂: space group I4_1/acd, 48 atoms in the primitive cell, 34.46 Å³ per atom, 4.22 g/cm³", "{\"group\": \"I4_1/acd\", \"origin\": 2, \"cell\": {\"a\": 12.365, \"c\": 21.637}, \"sites\": [[\"Be\", \"32g\", 0.0923, 0.1257, 0.3122], [\"I\", \"16d\", 0, 0.25, 0.006], [\"I\", \"16e\", 0.1994, 0, 0.25], [\"I\", \"32g\", 0.0309, 0.0234, 0.8756]]}", "Neighbours: Be has 4 I at 2.41 to 2.45 Å [BeI₄ tetrahedron, angles 104 to 113°]. I1 has 2 Be at 2.42 Å (105° apart). I2 has 2 Be at 2.45 Å (114° apart). I3 has 2 Be at 2.41 and 2.43 Å (105° apart). The shortest Be–Be distance is 3.83 Å.", "PET-MAD | r²SCAN | I4_1/acd | 34.46 | −0.670 | −670 | 0", "PET-OMat | PBE | I4_1/acd | 38.37 | −0.581 | −581 | 7", "MACE-MPA-0 | PBE | I4_1/acd | 40.24 | −0.574 | −574 | 14", "Each potential's energies are on its own scale. It relaxed the elements too, and the listed phases that were likeliest to compete: 3 other structures of this formula. In PET-MAD the energy above these competing phases is −670 meV per atom, which is the height above the mixture. The crystal lies within 5 meV per atom of the lowest other listed structure in that potential, which counts as a tie.", "PET-OMATPES gave no structure, since the crystal's parts lie further apart than it can feel. Given the above, the following numbers count as no result, and can be far off. PET-OMATPES, which ended with a gap too wide for it to feel across, gave a volume of 35.85 Å³ per atom, a formation energy of −0.689 eV per atom, a height of −689 meV per atom above the lowest mixture and a height of −8 meV per atom above the formula's lowest other listed structure.", "In each potential, the lowest mixture is 67% elemental I (space group Cmce) and 33% elemental Be (space group P6_3/mmc), by atoms. In each potential, the formula's lowest other listed structure is BeI₂ (from the Materials Project, space group Ibam).", "In PET-OMat and MACE-MPA-0, which learned PBE, the volume is at least 11% larger than in PET-MAD, which learned r²SCAN, where about 2% is usual.", "Relaxing the crystal took 25 steps in PET-MAD, 29 steps in PET-OMat and 35 steps in MACE-MPA-0."]}, "run_times": {"this_calculation": ["The learned potentials MACE-MPA-0, PET-MAD, PET-OMat and PET-OMATPES, relaxation in each, 8 runs: from 21 s (2 atoms) to 61 s (48 atoms) on 4 vCPUs, summing to 5.3 min."]}}